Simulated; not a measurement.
{"formula": "Ni8PdP2", "space_group": "P-1", "property": "plasma frequency and Fermi velocity", "method": {"name": "r²SCAN", "program": "The DFT code and BoltzTraP2 26.3.1", "known_error": "In our tests on 28 metals, its plasma frequencies missed the measured ones by 13% in the median and were mostly too high, most of all in the magnets Fe and FeSn, at 1.7 and 2.6 times the measured."}, "notes": ["BoltzTraP2 interpolated the bands from 2321 irreducible k-points. The sums over the Fermi surface are at 300 K, without spin–orbit coupling. The plasma frequency is Drude's, unscreened. All electrons are taken to have one mean free path λ, which isn't calculated. Correlations that make electrons heavier are left out."], "structure": {"cell": {"a": 4.405, "b": 4.952, "c": 6.371, "alpha": 108.53, "beta": 99.61, "gamma": 104.95}, "sites": [["Ni", "2i", 0.145, 0.8721, 0.3717], ["Ni", "2i", 0.2042, 0.4077, 0.4003], ["Ni", "2i", 0.2593, 0.5761, 0.972], ["Ni", "2i", 0.4038, 0.8896, 0.7619], ["Pd", "1a", 0, 0, 0], ["P", "2i", 0.4078, 0.3005, 0.6892]], "relaxed_in": "r²SCAN", "starting_structure": "a calculated one from the Alexandria database"}, "values": {"plasma_frequency_eV": 2.82, "rms_fermi_velocity_1e5_m_per_s": 1.98, "resistivity_times_mean_free_path_1e-16_ohm_m2": 13.5, "lowest_plasma_frequency_eV": 2.43, "highest_plasma_frequency_eV": 3.06, "resistivity_times_mean_free_path_along_best_axis_1e-16_ohm_m2": 11.4, "resistivity_times_mean_free_path_along_worst_axis_1e-16_ohm_m2": 17.8}, "ground_state": {"method": "r²SCAN", "program": "dft", "energy_above_hull_meV_per_atom": 107, "magnetic_order": "none"}, "notes_on_the_results": {"notes": ["The plasma frequency is 3.06 eV at 7° from a, 2.93 at 17° from the normal to the ac plane and 2.43 at 18° from c, with a root mean square of 2.82. On their own k-mesh, these sums have 0.86 states per eV and atom at the Fermi level.", "The resistivity times λ is 11.4 × 10⁻¹⁶ Ω m² at 4° from a, 12.6 at 21° from the normal to the ac plane and 17.8 at 8° from [01−1], with a harmonic mean of 13.5."]}, "run_times": {"this_property": ["r²SCAN single point with band energies, 7 runs (11 atoms, 384 k-points): from 21 s (bands at 878 k-points) to 71 s (bands at 773 k-points) on 16 vCPUs, summing to 5.3 min.", "BoltzTraP2, band interpolation and Boltzmann transport, 3 runs (11 atoms): from 5 s (10 bands, 338 irreducible k-points) to 29 s (9 bands, 2,321 irreducible k-points) on 4 vCPUs (AMD EPYC), summing to 40 s.", "Together these used 87 vCPU-minutes."]}}